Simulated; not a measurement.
{"material": "amorphous Al₆₁Hf₁₈Si₁₄Zr₇ oxide", "nominal_atomic_percent": {"Al": 22.63, "Hf": 6.68, "O": 62.89, "Si": 5.19, "Zr": 2.6}, "how_its_cells_were_made": "The learned potential PET-MAD-S 1.6 cooled 6 melts of about 99 atoms (starting temperature 2900 to 3800 K) at 65 to 84 K/ps, with its pressure corrected to DFT's, to 45% of their starting temperature, and then to 300 K in a few ps. VASP, in r²SCAN+rVV10 without spin, then relaxed each glass's atoms and volume at 0 K. Springs kept the hot anions from pairing. So fast a quench leaves more disorder than a real glass has, and the composition may really crystallise or unmix.", "cell": "Number 4 of 6. One cell's values scatter about the glass's.", "atoms_in_the_cell": {"Al": 22, "Hf": 7, "O": 61, "Si": 5, "Zr": 2}, "structure": {"method": "A learned potential's quench, last relaxed in r²SCAN+rVV10 by our DFT code.", "cubic_cell_side_angstrom": 10.273, "positions_angstrom": {"Al": [[4.53, 1.91, 2.47], [8.08, 1.11, 5.32], [6.69, 3.56, 1.6], [2.69, 1.99, 4.56], [5.87, 6.11, 5.18], [7.63, 3.94, 4.24], [2.63, 0.88, 7.8], [4.89, 0.63, 0.0], [7.2, 0.15, 2.55], [10.07, 2.12, 3.07], [5.14, 10.19, 4.67], [9.83, 10.2, 1.57], [5.74, 8.08, 7.75], [3.64, 7.88, 3.46], [8.9, 6.66, 4.41], [6.21, 7.67, 3.03], [2.23, 1.74, 0.49], [0.12, 2.56, 8.88], [10.14, 7.7, 9.44], [8.41, 10.15, 7.66], [1.95, 3.62, 6.61], [5.91, 1.05, 7.59]], "Hf": [[2.16, 4.47, 2.32], [9.47, 4.88, 7.15], [6.02, 5.16, 8.5], [3.42, 8.34, 10.19], [1.77, 5.36, 9.47], [7.35, 8.28, 0.17], [0.94, 7.69, 2.38]], "O": [[7.57, 1.42, 6.96], [7.75, 4.63, 2.57], [10.15, 4.12, 9.7], [9.08, 1.38, 8.95], [1.72, 7.52, 9.45], [9.26, 10.14, 6.02], [0.69, 1.32, 1.44], [4.05, 5.05, 2.09], [1.96, 6.19, 3.71], [6.5, 7.1, 9.03], [3.48, 3.63, 5.35], [4.78, 6.65, 3.98], [2.22, 8.7, 4.11], [8.14, 0.05, 0.55], [7.44, 8.68, 2.21], [3.99, 2.02, 0.76], [1.01, 5.92, 1.17], [9.57, 6.54, 2.82], [6.41, 1.41, 9.36], [1.61, 1.64, 9.04], [5.27, 1.68, 5.96], [8.79, 6.73, 0.19], [8.6, 5.15, 5.28], [5.9, 6.89, 1.43], [0.14, 8.71, 0.77], [5.04, 8.98, 3.32], [6.64, 9.56, 7.56], [5.68, 6.51, 6.84], [3.99, 8.18, 8.13], [0.96, 1.36, 4.25], [10.19, 9.27, 3.2], [2.14, 3.71, 0.49], [1.05, 4.95, 5.78], [0.15, 3.79, 2.61], [8.91, 8.81, 8.74], [5.42, 9.14, 10.17], [8.66, 2.56, 4.51], [7.77, 4.57, 8.05], [5.86, 2.98, 2.97], [0.08, 7.36, 5.26], [8.0, 2.81, 0.69], [4.48, 9.07, 5.89], [2.82, 2.75, 2.96], [2.98, 7.76, 1.81], [6.87, 0.24, 4.35], [5.11, 3.71, 7.51], [2.94, 10.19, 0.19], [3.98, 6.1, 9.92], [0.18, 3.16, 7.23], [6.1, 4.29, 5.19], [2.05, 9.61, 6.92], [5.81, 0.79, 1.7], [7.2, 7.1, 4.43], [0.05, 6.27, 8.24], [5.95, 4.57, 0.3], [4.29, 0.8, 8.36], [2.3, 1.85, 6.36], [2.59, 7.08, 6.2], [2.52, 4.43, 8.0], [8.8, 0.94, 2.68], [3.95, 0.94, 3.92]], "Si": [[1.46, 6.41, 5.25], [4.89, 5.69, 0.94], [4.96, 3.29, 5.96], [3.22, 8.48, 6.73], [7.88, 1.48, 10.06]], "Zr": [[9.36, 5.05, 1.25], [0.71, 9.74, 4.96]]}}, "density": {"method": "The volume that VASP's r²SCAN+rVV10 gave after the learned potential's quench.", "known_error": "It was 4% from the measured density (root mean square) in 45 oxide glasses and dense films.", "g_per_cm3": 4.81}, "thermal_conductivity": {"method": "Calculated by the harmonic theory of Allen and Feldman, in r²SCAN+rVV10 without spin, by our plane-wave PAW DFT code. That relaxed the cell's atoms again at its volume, to 0.003 eV/Å, and found its force constants by perturbation theory, at 500 eV and Γ. They were interpolated to 4×4×4 wavevectors, with the long-ranged forces of the Born charges. A mode's diffusivity sums its couplings to the others by the heat flux, and we gave that sum's delta function a Gaussian's standard deviation of 1.4 meV, which is four spacings of the lower half of the modes. The modes have Bose–Einstein statistics, and the structure is frozen at every temperature. Anharmonicity, the long free paths of sound waves, any electrons' heat and a film's interfaces are left out.", "known_error": "It usually reads low, and it failed its check on films. For about 55 bulk oxide glasses at room temperature, it gave a median 0.8 of the measured value, and 0.65 to 1.1 for eight in ten. About a quarter of those were measured as diffusivities, which we multiplied by our own heat capacities. For 19 oxide and nitride films the median was 0.8 too, but that range was 0.5 to 1.6, and it predicted the changes between one laboratory's films no better than assuming none. In–Zn and In–Ga–Zn oxides read 0.45 to 0.75, and no oxide of Hf or Zr could be checked. Other temperatures are nearly unchecked, and the cold values can be much lower still, as Si₃N₄'s was at 100 K.", "cautions": ["Some of these results are doubtful; see the notes after them."], "at_300_k_w_per_m_k": 1.08, "along_x_y_and_z_at_300_k_w_per_m_k": [1.15, 1.0, 1.09], "by_temperature_w_per_m_k": {"100 K": 0.432, "150 K": 0.665, "200 K": 0.846, "250 K": 0.981, "300 K": 1.08, "400 K": 1.21, "500 K": 1.29, "600 K": 1.33}, "notes_on_the_results": {"cautions": ["In this cell, some interpolated modes away from Γ are imaginary, and are left out.", "In this cell, halving or doubling the Gaussian changes the value at 100 K by 17%."]}}, "dielectric_response": {"method": "Perturbation theory in r²SCAN+rVV10 by our DFT code, on a shifted 2×2×2 mesh, with the ions' part from the harmonic modes at Γ. One soft mode can dominate that part in a cell.", "known_error": "These weren't themselves checked against measurements. In 356 oxide cells both constants were a median 2% above those of a method in VASP, whose static constant erred by about 25% against measured oxides. That one was 1.6 to 1.8 times too high for five of nine films with much La or Zr, and only 0.4 to 0.6 of the four highest measured constants, those of Nb₂O₅, SrTa₂O₆, LaLuO₃ and a bismuth borate.", "electronic_dielectric_constant": 3.25, "static_dielectric_constant": 15.2, "mean_born_charges_e": {"Al": 2.92, "Hf": 4.63, "O": -2.01, "Si": 3.32, "Zr": 4.76}}, "run_times": ["r²SCAN+rVV10 relaxation, perturbation theory with a field and Allen–Feldman sums in our DFT code (97 atoms): 421 s on 16 vCPUs (AMD EPYC)."]}